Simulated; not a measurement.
{"formula": "Tl2HfI4Cl2", "space_group": "C2/m", "property": "refractive index and optical absorption", "method": {"name": "r²SCAN+rVV10 by independent particles, moved to HSE06's gap, without excitons, local fields, phonons or spin–orbit coupling", "program": "dft", "known_error": "In our tests on 54 crystals with direct gaps over 1.2 eV, it missed the refractive index measured below the gap by 3% on average, while Abbe numbers were about a quarter too high, and absorption near the edge was often only half the measured."}, "notes": ["Local fields would lower the index and the absorption most for light polarised perpendicular to its layers. In our tests on four layered semiconductors, that index less the one within the layers was 0.2 to 0.6 too high, so a large birefringence may be half the real one, and a small one many times too small or of the wrong sign. If p, d or f levels of Tl and I form a band edge, spin–orbit coupling mixes them, which can brighten a weak or forbidden transition, though not one that parity forbids, and can shrink the spread between polarisations.", "The onsets share the error of HSE06's gap. In our tests on 150 semiconductors to which it gave 1 to 4 eV, HSE06 missed the measured gap by 0.3 eV on average, and was up to about 1 eV too narrow in ionic ones.", "In our tests on five halides of Tl or Pb, HSE06's gap with the coupling was 0.4 to 1.0 eV narrower than the measured one.", "The remaining notes are on the crystal's structure and ground state.", "The gap of a halide in r²SCAN+rVV10 is typically 25 to 35% too narrow, by our tests."], "caution": "Some of these results are doubtful; see the notes after them.", "values": {"refractive_index_at_long_wavelengths": 2.28, "electronic_permittivity": 5.19, "refractive_index_at_589_nm": 2.42, "refractive_index_at_589_nm_by_polarisation": {"at 30° from a": 2.35, "along b": 2.44, "at 10° from c": 2.46}, "birefringence_at_long_wavelengths": 0.075, "birefringence_at_589_nm": 0.107, "abbe_number": 11, "onset_of_direct_absorption_at_1_per_μm_eV": 3.26, "onset_above_band_gap_eV": 0.34, "onset_of_direct_absorption_at_10_per_μm_eV": 3.48, "direct_absorption_at_589_nm_per_μm": 0, "efficiency_of_an_ideal_solar_cell_0.5_μm_thick_by_direct_absorption_percent": 2.9}, "structure": {"cell": {"a": 12.557, "b": 8.083, "c": 8.082, "beta": 130.5}, "sites": [["Tl", "4i", 0.2513, 0, 0.7943], ["Hf", "2a", 0, 0, 0], ["I", "8j", 0.0293, 0.249, 0.2774], ["Cl", "4i", 0.249, 0, 0.2056]], "relaxed_in": "r²SCAN+rVV10", "starting_structure": "a calculated one from the Alexandria database"}, "ground_state": {"method": "r²SCAN+rVV10", "program": "dft", "energy_above_hull_meV_per_atom": 7, "magnetic_order": "none"}, "notes_on_the_results": {"notes": ["Every transition is moved up by 0.58 eV, which makes the least direct gap 2.92 eV, as in HSE06. That is also its band gap.", "The transition across r²SCAN+rVV10's least direct gap, at Γ, is forbidden or nearly so: its Kane energy 2|p|²/m is under 0.01 eV. The first transition at that point whose mean Kane energy is 1 eV or more lies 1.09 eV higher.", "Direct absorption that is under 1 per μm, but can still matter in a thick piece, begins at the least direct gap of 2.92 eV.", "Some polarisation reaches 1 per μm at 3.16 eV, and at 3.56 eV all of them do, a spread of 0.39 eV. The first polarisation lies along b and the last nearly perpendicular to the bc plane, 90° apart.", "Up to 10 eV, the mean ε₂, smoothed by 0.1 eV, has peaks of 6.8 at 5.0 eV and 7.9 at 6.2 eV.", "Sunlight (AM1.5G) offers 2.3 mA/cm² above the band gap of 2.92 eV, of which a film 500 nm thick on a mirror, with no reflection at its front, absorbs 1.2. With only the radiative loss of a perfect absorber with that gap, a film's efficiency would be 2.9%.", "Spin–orbit coupling, which is left out, narrows the least direct gap by 0.09 eV, and may move the onsets by as much.", "The remaining notes are on the crystal's structure and ground state.", "The crystal's relaxation moved far from the starting structure."]}, "run_times": {"this_property": ["HSE06 single point with band energies (9 atoms, 3×3×3 k-mesh, bands at 5 k-points): 9 s on 16 vCPUs (AMD EPYC).", "r²SCAN+rVV10 single point with independent-particle optics (9 atoms, 60 k-points, 126 bands, k·p interpolation between the k-points): 76 s on 4 vCPUs (Intel Xeon).", "r²SCAN+rVV10 single point with independent-particle optics (9 atoms, 60 k-points, 1 k-point for the optics, 24 empty bands): 56 s on 4 vCPUs (Intel Xeon).", "Together these used 11 vCPU-minutes."]}}